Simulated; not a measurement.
{"property": "core-level binding energies and their shifts (XPS)", "molecule": "pyrrolidine", "molecule_name": "pyrrolidine", "structure_from": "One conformer of a single free molecule, which r²SCAN+rVV10 in our DFT code relaxed from the learned potential OrbMol's. Some such vapours are largely dimers, and some of these compounds may never have been made.", "series": ["Core levels of the secondary amines, as free molecules, changing the alkyl groups"], "definition": "A binding energy is the energy that takes one electron out of that atom's core shell, with the other electrons relaxed and the nuclei held, as in the main line of an X-ray photoelectron spectrum (XPS). It counts from the vacuum level. A shift is this line less the other, so that a positive one is a higher binding energy. Its initial-state part is the change in the depth of the shell's Kohn–Sham level without a hole, and its final-state part is the rest, which is negative where the hole is better screened. Satellites, multiplets and vibrations are left out.", "method": "Plane-wave PAW DFT in VASP 6.6.1, in r²SCAN, HSE06, RPBE and PBEsol, all on that one structure, with a cutoff of 450 eV, real-space projectors, Gaussian smearing of 0.05 eV and a cube 15 Å wide, with the Coulomb kernel cut off. The PAW files are C, N_GW and H. Each energy is the difference of two self-consistent total energies, with and without the hole (ΔSCF). The hole is spherical and has no spin, and the rest of the core is frozen. The runs have no spin. The electron leaves the molecule. With a hole the bands' fillings are held, with few or no empty bands, so VASP's warnings of too few bands and of their order are expected. The energy is minimised until a step gains under 3 meV, or for at most 40 steps (twice, if those still gain over 30), in PBEsol from the ground state's orbitals, and then in each other functional from the last one's. That aims at the state which grows out of the ground state, though where the hole pulls an empty level down, electrons can drift into it. Charges are Bader's, from critic2, and count the hole's own. They're only a rough guide to a shift, since a hole makes its atom's basin swell, and the border between two atoms of one element moves easily.", "scale": "The calculation gives only differences, so each functional is made to match one measured line of each element, which no shift depends on: C 1s at 290.84 eV in CH4 gas (as given by Wang and Chong, 2025); N 1s at 405.52 eV in NH3 gas (as given by Jana and Herbert, 2023).", "known_errors": "Our lab check was on free molecules. r²SCAN missed 90 measured shifts between two gases or two atoms of one by 0.14 eV on average, or 7% of their mean size (HSE06 by 0.16 eV, RPBE by 0.21 eV and PBEsol by 0.17 eV), and by 0.8 at most, and had the right sign in 86 of the 86 of 0.2 eV or more. That met our own marks. On the molecules by which we chose the PAW files, r²SCAN's shifts differed on average from those of all-electron PySCF, whose whole core relaxes, by 0.05 eV for C (1%; 10 molecules; 0.03 eV in the final-state part alone) and 0.04 eV for N (1%; 8 molecules; 0.02 eV in the final-state part alone). A line also depends on its structure: bonds 0.02 Å shorter moved one molecule's Hf 4f by 0.22 eV.", "second_code": "PySCF repeated the shifts on the same structures, also with a spherical hole that has no spin, but always in the line's own shell, and with the whole core relaxed. Its r²SCAN has all electrons, scalar relativity (X2C), and Dyall's triple-zeta basis, with its core functions on the hole's atom. That missed 84 of our check's measured shifts by 0.14 eV on average, or 7%, where VASP's r²SCAN missed them by 0.13. Its CCSD(T) correlates the valence of a Hartree–Fock state, in which our own script holds the hole as a fixed potential. It has no relativity, and def2-TZVP, which is uncontracted on the hole's atom. That missed 59 of our check's measured shifts by 0.07 eV on average, or 3%, where VASP's r²SCAN missed them by 0.10.", "lines": [{"line": "C 1s", "atom": "C1", "which_is": "C bonded to 2 H and 2 C", "atoms_like_it_with_itself": 2, "bond_lengths_ang": {"H": [1.09, 1.09], "C": [1.54, 1.55]}, "binding_energy_eV": {"r²SCAN": 290.44, "HSE06": 290.49, "RPBE": 290.42, "PBEsol": 290.53}, "shifts": [{"from": "free CH4's C bonded to 4 H", "eV": {"r²SCAN": -0.4, "HSE06": -0.35, "RPBE": -0.42, "PBEsol": -0.31}, "initial-state_part_in_r²SCAN_eV": 0.4, "final-state_part_in_r²SCAN_eV": -0.8}], "that_shift_in_PySCF": {"eV": {"r²SCAN": -0.41, "CCSD(T)": -0.4}}, "in_r²SCAN": {"bader_charge_without_and_with_the_hole_e": [0.0, -1.02]}}, {"line": "C 1s", "atom": "C2", "which_is": "C bonded to 2 H, N and C", "atoms_like_it_with_itself": 2, "bond_lengths_ang": {"H": [1.09, 1.09], "N": [1.47], "C": [1.54]}, "binding_energy_eV": {"r²SCAN": 291.16, "HSE06": 291.2, "RPBE": 291.11, "PBEsol": 291.22}, "shifts": [{"from": "free CH4's C bonded to 4 H", "eV": {"r²SCAN": 0.32, "HSE06": 0.36, "RPBE": 0.27, "PBEsol": 0.38}, "initial-state_part_in_r²SCAN_eV": 1.03, "final-state_part_in_r²SCAN_eV": -0.71}], "that_shift_in_PySCF": {"eV": {"r²SCAN": 0.3, "CCSD(T)": 0.32}}, "in_r²SCAN": {"bader_charge_without_and_with_the_hole_e": [0.37, -0.75]}}, {"line": "N 1s", "atom": "N3", "which_is": "N bonded to H and 2 C", "atoms_like_it_with_itself": 1, "bond_lengths_ang": {"H": [1.02], "C": [1.47, 1.47]}, "binding_energy_eV": {"r²SCAN": 404.53, "HSE06": 404.58, "RPBE": 404.51, "PBEsol": 404.65}, "shifts": [{"from": "free NH3's N bonded to 3 H", "eV": {"r²SCAN": -0.99, "HSE06": -0.94, "RPBE": -1.01, "PBEsol": -0.87}, "initial-state_part_in_r²SCAN_eV": 0.11, "final-state_part_in_r²SCAN_eV": -1.1}], "that_shift_in_PySCF": {"eV": {"r²SCAN": -0.97, "CCSD(T)": -0.92}}, "in_r²SCAN": {"bader_charge_without_and_with_the_hole_e": [-1.13, -1.14]}}], "agreement_of_the_functionals": {"shifts_whose_sign_they_agree_on": 3, "shifts_whose_sign_they_disagree_on": 0, "their_mean_span": "0.12 eV, or 21% of the shifts' mean size"}, "structure": {"about": "In Å. The atoms with lines are numbered.", "atoms": ["C1 0.00 0.00 0.00", "C2 1.11 2.01 -0.82", "N3 2.13 1.11 -0.28", "C -0.26 1.49 -0.31", "C 1.49 -0.21 -0.36", "H -0.56 2.03 0.59", "H -1.05 1.64 -1.05", "H -0.17 -0.21 1.06", "H -0.65 -0.66 -0.57", "H 1.58 -0.57 -1.38", "H 2.00 -0.92 0.29", "H 2.28 1.34 0.69", "H 1.32 3.04 -0.53", "H 1.15 1.95 -1.91"]}, "run_times": ["a molecule's ground state and core hole in PySCF, in r²SCAN, 3 runs (14 atoms): 102 to 150 s each on 16 vCPUs (AMD EPYC, Intel Xeon).", "a molecule's ground state and core hole in PySCF, in CCSD(T), 3 runs (14 atoms): 398 to 656 s each on 16 vCPUs (AMD EPYC, Intel Xeon)."]}